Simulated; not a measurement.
{"what": "The passage of one Zr atom through monolayer 1H-NbS₂ with one S vacancy in the upper face.", "series": ["Metals through monolayer 1H-NbS₂ with one S vacancy in the upper face (the metal changes)", "Zr through openings in monolayer 1H-NbS₂ (the opening changes)", "Zr through sheets with one chalcogen vacancy in the upper face (the sheet changes)"], "method": "Plane-wave PAW DFT in our DFT code, with a smooth cutoff about 330 eV, Gaussian smearing of 0.1 eV, a dipole correction and a search for lower electronic states at each minimum and top. Structures, and every value that names no other method, are from rev-vdW-DF2 on a shifted 2×2 k-mesh, at its own lattice constant. The values of r²SCAN+rVV10, RPBE are single points at those structures, and not their own minima or saddles. RPBE has no dispersion. In our tests r²SCAN+rVV10 made cells of this sheet magnetic with no guest, which is probably false and makes that method's values noisy. Each value under energies includes the change that rev-vdW-DF2 gave on a shifted 4×4 k-mesh. The periodic cell is neutral, with one guest, and the sheet free-standing, with no substrate, metal film or field. Energies are static, with no zero-point or thermal terms, and with collinear spin and no spin–orbit coupling.", "search": "The learned potential PET-MAD-S 1.6 proposed the structures: it dropped the atom on up to ten spots of each face (or of one, where they're alike) and put it at 16 random places in the sheet, all within 2.5 Å of the defect's middle, and relaxed 14 ways through, of which 3 had their minima relaxed in DFT. The minima and tops given here were then relaxed in rev-vdW-DF2, with every atom free and the cell fixed, the tops by a climbing elastic band. The atom was also dropped into the widest channel in rev-vdW-DF2 itself. The path is the lowest over all those hops, which may be joined through copies by symmetry. Hops that looked far lower than the highest weren't climbed. No path was tried on which the atom stays behind in place of one of the sheet's, so a lower route may exist.", "lab_check": "The barriers are unchecked, as we found no measured one for a metal's passage through a known opening. Against related measurements, mostly on supported sheets or bulk crystals, r²SCAN+rVV10 missed two of our marks. Taking a top under the free atom's energy plus 0.3 eV as passable, it gave 4 of 5 reported outcomes (3 of them inferred with DFT's help), but not the only one that was blocked, Au at bilayer silica. For K on graphene it gave a binding 46% (0.46 eV) stronger, and a height just over 7% lower, than those on graphite, against marks of 25% and 7%. It met our marks on 6 bond lengths in graphene's holes (1.2% off on average; 4 are EXAFS fits of N-doped carbon powders) and on adatoms' sites and magnetism (5 of 6 right, but not Co's site).", "known_errors": "The search can miss a lower path or minimum. A second one, with other random starts and twice the effort, moved 5 of 58 random cases' barriers by over 0.1 eV: one down by 0.4 eV (53%), and four up by 8 to 14%. Another learned potential led DFT to a barrier over 0.1 eV lower in 2 of 27 (by 4 to 5%), and to such a deeper minimum in 1 of 28 (by 7% of its binding). Cells about twice as large moved 10 barriers by 0.05 eV on average (1.5% of their mean, but 45% of the smallest), and their binding energies by up to 7%, though the cases that depend most on the k-mesh weren't among them. In 4 cases VASP, on the same structures, differed by up to 0.02 eV in the barrier (at most 8%) and up to 0.13 eV in the binding energy (29% of that one).", "definitions": "A minimum counts if the guest has pulled none of the sheet's atoms from its place and lies within 3.3 Å of the defect's axis, or else only where no other was found. A landing is the lowest such one that an atom dropped from that side relaxed into, which can lie within the sheet, or at which the proposed paths stopped at over 2.1 Å from the middle on that side, if the way from there has the same top. A barrier is the path's top over that landing, so it leaves out the energy to get away again afterwards. The binding energy is the free atom's and the empty sheet's, less that of the deepest minimum that counts, which needn't lie on the path. A height is over the sheet's middle plane, as that lies about the atom. The solid metal is hcp Zr.", "empty_sheet": {"cell": "Nb16S31", "unstrained_lattice_constant_A": 3.332, "faces_are_alike": false, "widest_straight_channel_radius_to_the_nuclei_A": 1.91, "cell_moment_muB": {"rev-vdW-DF2": 0.0, "r²SCAN+rVV10": 0.02, "RPBE": 0.0}, "work_function_of_the_upper_face_eV": 6.08, "about": "This is the lowest form that was found from starts near the plain cut. One whose atoms have hopped to other sites could be lower.", "largest_move_as_the_opening_relaxed_A": 0.56}, "free_atom_moment_muB": {"rev-vdW-DF2": 2.0, "r²SCAN+rVV10": 4.0, "RPBE": 2.0}, "energies": {"barrier_from_above_eV": {"rev-vdW-DF2": 1.83, "r²SCAN+rVV10": 1.83, "RPBE": 1.53}, "barrier_from_below_eV": {"rev-vdW-DF2": 2.13, "r²SCAN+rVV10": 2.24, "RPBE": 1.88}, "binding_energy_eV": {"rev-vdW-DF2": 7.35, "r²SCAN+rVV10": 7.06, "RPBE": 6.59}, "top_over_the_free_atom_eV": {"rev-vdW-DF2": -5.21, "r²SCAN+rVV10": -4.82, "RPBE": -4.71}, "deepest_minimum_over_the_solid_metal_eV": {"rev-vdW-DF2": -1.0}, "top_over_the_solid_metal_eV": {"rev-vdW-DF2": 1.14}, "deepest_minimum_over_an_adatom_on_the_perfect_sheet_eV": {"rev-vdW-DF2": 0.67, "r²SCAN+rVV10": 0.22, "RPBE": 0.52}, "top_over_an_adatom_on_the_perfect_sheet_eV": {"rev-vdW-DF2": 2.81, "r²SCAN+rVV10": 2.46, "RPBE": 2.4}}, "agreement": {"barrier_from_above": "The 3 functionals span 0.30 eV (16% of rev-vdW-DF2's value), and agree on the sign.", "binding_energy": "The 3 functionals span 0.76 eV (10% of rev-vdW-DF2's value), and agree on the sign.", "top_over_the_free_atom": "The 3 functionals span 0.50 eV (10% of rev-vdW-DF2's value), and agree on the sign."}, "rates": {"about": "log₁₀ of the passages a second of an atom at the upper landing, by Arrhenius's law with an assumed, and not calculated, attempt frequency of 10¹³ per second. It leaves out getting away on the far side, and the atom's leaving by easier ways.", "at_100_C": {"rev-vdW-DF2": -11.7, "r²SCAN+rVV10": -11.7, "RPBE": -7.7, "spread_in_decades": 4.1}, "at_400_C": {"rev-vdW-DF2": -0.7, "r²SCAN+rVV10": -0.7, "RPBE": 1.5, "spread_in_decades": 2.2}}, "landing_from_above": {"height_A": 2.23, "nearest_neighbours_A": {"S": [2.42, 2.42], "Nb": [2.85, 2.85, 3.38]}, "guest_hirshfeld_moment_muB": 0.0, "guest_bader_charge_e": 1.18, "largest_move_of_a_sheet_atom_A": 0.73, "cell_moment_muB": {"rev-vdW-DF2": 0.0, "r²SCAN+rVV10": 0.33, "RPBE": 0.0}, "work_function_of_the_upper_face_eV": 5.41}, "landing_from_below": {"height_A": -2.53, "nearest_neighbours_A": {"S": [2.33, 2.37, 2.37], "Nb": [3.13, 3.14, 3.27]}, "guest_hirshfeld_moment_muB": 0.0, "guest_bader_charge_e": 1.6, "largest_move_of_a_sheet_atom_A": 0.38, "cell_moment_muB": {"rev-vdW-DF2": 0.0, "r²SCAN+rVV10": 1.98, "RPBE": 1.39}, "work_function_of_the_upper_face_eV": 6.05}, "top_of_the_path": {"height_A": 2.31, "nearest_neighbours_A": {"S": [2.43, 2.44, 2.53, 2.53], "Nb": [2.91, 3.27, 3.44]}, "guest_hirshfeld_moment_muB": 0.0, "guest_bader_charge_e": 1.72, "sheet_bonds_opened": ["Nb–S from 2.38 to 3.16 Å", "Nb–S from 2.42 to 3.60 Å", "Nb–S from 2.50 to 5.16 Å", "Nb–S from 2.48 to 4.55 Å"], "sheet_bonds_made": ["Nb–S from 3.96 to 2.44 Å"], "largest_move_of_a_sheet_atom_A": 2.23, "cell_moment_muB": {"rev-vdW-DF2": 0.0, "r²SCAN+rVV10": 0.88, "RPBE": 0.0}, "work_function_of_the_upper_face_eV": 5.29, "energy_of_bending_the_sheet_alone_eV": 3.45}, "path": {"about": "From above to below, in rev-vdW-DF2, without the finer mesh. Energies count from the landing from above, and the images' include the smearing's entropy.", "steps": [{"minimum_eV": 0.0, "height_A": 2.23, "nearest_neighbours_A": {"S": [2.42, 2.42], "Nb": [2.85, 2.85, 3.38]}}, {"hop": "not climbed, as it looked far lower than the highest"}, {"minimum_eV": 0.01, "height_A": 1.63, "nearest_neighbours_A": {"S": [2.49, 2.52, 2.61], "Nb": [2.87, 2.92, 3.49, 3.51]}}, {"hop": "climbed", "top_eV": 1.86, "images_height_A": [1.63, 1.6, 1.74, 2.31, 2.17, 1.03, 0.35, -0.21, -0.79], "images_eV": [0.01, 0.51, 0.96, 1.87, 1.7, 1.53, 1.55, 0.97, 0.67], "images_cell_moment_muB": [0, 0, 0, 0, 0, 0, 0, 0, 0]}, {"minimum_eV": 0.65, "height_A": -0.79, "nearest_neighbours_A": {"S": [2.39, 2.42, 2.44, 2.65, 2.66], "Nb": [2.92, 3.16, 3.38, 3.44]}}, {"hop": "climbed", "top_eV": 1.55, "images_height_A": [-0.79, -0.37, 0.07, 0.29, 0.85, 0.27, 0.01, -0.89, -1.23], "images_eV": [0.67, 0.64, 0.67, 0.44, 0.35, 0.81, 1.56, 0.78, 0.56], "images_cell_moment_muB": [0, 0, 0, 0, 0, 0, 0, 0, 0], "its_dips_relaxed": [{"minimum_eV": 0.34, "height_A": 0.86, "nearest_neighbours_A": {"S": [2.39, 2.44, 2.47, 2.49, 2.7], "Nb": [3.13, 3.28, 3.45]}}]}, {"minimum_eV": 0.54, "height_A": -1.23, "nearest_neighbours_A": {"S": [2.38, 2.56, 2.59, 2.66, 2.76], "Nb": [3.02, 3.06, 3.16, 3.51]}}, {"hop": "climbed", "top_eV": 1.0, "images_height_A": [-1.23, -1.55, -1.77, -1.74, -1.78], "images_eV": [0.56, 0.93, 1.0, 0.29, 0.01], "images_cell_moment_muB": [0, 0, 0, 0, 0]}, {"minimum_eV": 0.01, "height_A": -1.78, "nearest_neighbours_A": {"S": [2.48, 2.53, 2.61], "Nb": [2.85, 2.94, 3.5, 3.51]}}, {"hop": "climbed", "top_eV": 0.11, "images_height_A": [-1.78, -1.97, -2.34, -2.45, -2.53], "images_eV": [0.01, 0.11, 0.03, -0.18, -0.29], "images_cell_moment_muB": [0, 0, 0, 0, 0]}, {"minimum_eV": -0.29, "height_A": -2.53, "nearest_neighbours_A": {"S": [2.33, 2.37, 2.37], "Nb": [3.13, 3.14, 3.27]}}], "crosses_this_far_from_the_axis_A": 1.9, "higher_paths_tops_eV": [1.92]}, "structures": {"about": "Cartesian positions in Å, from rev-vdW-DF2, of the guest and of 24 of the sheet's atoms about its way.", "cell": [[13.329, 0.0, 0.0], [-6.664, 11.543, 0.0], [0.0, 0.0, 17.0]], "empty": ["Nb -1.89 1.09 -0.05", "S 0.00 0.00 -1.00", "Nb -3.37 3.80 0.00", "S -1.65 2.89 1.57", "S -1.70 2.93 -1.62", "Nb 0.01 -2.19 -0.06", "S 1.67 -2.87 1.56", "S 1.69 -2.93 -1.63", "Nb 1.90 1.09 -0.06", "S 3.32 -0.01 1.56", "S 3.38 0.00 -1.63", "Nb 0.00 3.83 -0.02", "S 1.65 2.88 1.57", "S 1.69 2.93 -1.63", "S 0.00 5.74 1.56", "S 0.00 5.76 -1.57", "Nb 3.33 -1.92 -0.03", "Nb 3.37 3.80 0.00", "Nb -4.98 1.02 0.00", "S -3.33 -0.01 1.57", "S -3.38 0.00 -1.62", "Nb -3.31 -1.92 -0.02", "S -1.67 -2.87 1.57", "S -1.69 -2.93 -1.63"], "landing_from_above": ["Zr 0.00 1.21 2.15", "Nb -1.62 0.94 -0.18", "S 0.00 -0.04 -1.73", "Nb -3.34 3.86 0.03", "S -1.72 2.83 1.61", "S -1.67 2.93 -1.57", "Nb 0.00 -1.95 -0.15", "S 1.61 -2.80 1.52", "S 1.68 -2.92 -1.63", "Nb 1.62 0.94 -0.18", "S 3.15 -0.02 1.54", "S 3.38 0.00 -1.62", "Nb 0.00 3.84 0.03", "S 1.72 2.83 1.61", "S 1.67 2.93 -1.57", "S 0.00 5.73 1.62", "S 0.00 5.76 -1.53", "Nb 3.30 -1.91 -0.04", "Nb 3.35 3.86 0.03", "Nb -4.94 0.95 0.05", "S -3.15 -0.02 1.54", "S -3.38 0.00 -1.62", "Nb -3.30 -1.91 -0.04", "S -1.61 -2.80 1.52", "S -1.68 -2.92 -1.63"], "landing_from_below": ["Zr 0.01 1.76 -2.57", "Nb -1.76 1.03 -0.08", "S 0.00 -0.21 -1.32", "Nb -3.37 3.87 0.03", "S -1.63 2.86 1.50", "S -1.82 2.99 -1.68", "Nb -0.01 -2.12 0.07", "S 1.69 -2.88 1.63", "S 1.65 -2.94 -1.55", "Nb 1.76 1.04 -0.08", "S 3.27 0.01 1.54", "S 3.33 -0.01 -1.64", "Nb 0.00 3.89 -0.09", "S 1.63 2.86 1.50", "S 1.82 3.00 -1.67", "S 0.00 5.73 1.53", "S 0.00 5.81 -1.62", "Nb 3.29 -1.90 -0.01", "Nb 3.38 3.88 0.03", "Nb -4.96 0.96 -0.01", "S -3.27 0.01 1.55", "S -3.33 -0.01 -1.65", "Nb -3.30 -1.90 -0.01", "S -1.70 -2.88 1.63", "S -1.66 -2.94 -1.55"], "top_of_the_path": ["Zr -0.21 1.47 2.34", "Nb -3.00 1.25 1.54", "S -0.31 0.17 0.27", "Nb -3.29 3.99 -0.18", "S -1.70 3.30 1.76", "S -1.65 2.78 -1.44", "Nb 0.03 -2.17 -0.14", "S 1.66 -2.91 1.44", "S 1.67 -2.90 -1.74", "Nb 1.86 1.02 -0.16", "S 3.35 -0.02 1.46", "S 3.32 -0.02 -1.74", "Nb -0.02 3.91 -0.08", "S 1.73 2.89 1.54", "S 1.66 2.87 -1.66", "S 0.03 5.82 1.47", "S 0.03 5.74 -1.68", "Nb 3.30 -1.91 -0.15", "Nb 3.38 3.82 -0.09", "Nb -5.29 1.11 -0.53", "S -2.11 0.21 3.43", "S -3.16 0.09 -0.53", "Nb -3.33 -2.26 -0.19", "S -1.66 -2.97 1.45", "S -1.63 -3.00 -1.77"]}, "run_times": ["relaxation with rev-vdW-DF2 in our DFT code (3 atoms): 11 s on 8 vCPUs (AMD EPYC).", "starting structures, relaxed by the learned potential PET-MAD-S 1.6 (47 atoms): 49 s on 4 vCPUs (AMD EPYC).", "rev-vdW-DF2 relaxations in our DFT code, with searches for lower electronic states, 35 runs (47 to 48 atoms): 53 to 489 s each on 16 vCPUs (AMD EPYC, Intel Xeon).", "a search for resting places and paths, by the learned potential PET-MAD-S 1.6 (48 atoms): 826 s on 8 vCPUs (Intel Xeon).", "rev-vdW-DF2 climbing elastic band in our DFT code, with a search for lower electronic states at its top, 11 runs (48 atoms): 199 to 882 s each on 16 vCPUs (AMD EPYC, AMD EPYC 9755, Intel Xeon).", "single points in our DFT code, with searches for lower electronic states, by rev-vdW-DF2, r²SCAN+rVV10, RPBE, 5 runs (1 to 48 atoms): 58 to 1,494 s each on 16 vCPUs (AMD EPYC, Intel Xeon).", "single points in our DFT code, with searches for lower electronic states, by rev-vdW-DF2 (47 atoms): 43 s on 16 vCPUs (AMD EPYC).", "rev-vdW-DF2 single points of the free atom in our DFT code, from 2 starts of its spin, with searches for lower electronic states (1 atoms): 64 s on 8 vCPUs (AMD EPYC).", "r²SCAN+rVV10 single points of the free atom in our DFT code, from 2 starts of its spin, with searches for lower electronic states (1 atoms): 160 s on 8 vCPUs (Intel Xeon).", "RPBE single points of the free atom in our DFT code, from 2 starts of its spin, with searches for lower electronic states (1 atoms): 135 s on 8 vCPUs (Intel Xeon).", "rev-vdW-DF2 relaxation of the solid metal in our DFT code (2 atoms): 14 s on 8 vCPUs (AMD EPYC)."]}